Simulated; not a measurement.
{"formula": "BaCuScTe2Se", "space_group": "Cmcm", "property": "point defect", "of": {"defect": "Zr on Sc's site"}, "method": {"name": "r²SCAN+rVV10 supercell at one k-point, searched from several starting structures in PBEsol, corrected for its size, and set against HSE06's band edges", "program": "VASP 6.6.1, with our DFT code for the band edges and the permittivity, and pydefect 0.10.1 for the correction"}, "notes": ["Charges from +1 to −1 were calculated, in a supercell of 48 atoms whose images lie 9.6 Å apart. There, at one mean-value k-point, away from Γ, VASP relaxed ten defect structures with PBEsol, and then, with r²SCAN+rVV10, the best at each charge that the defect held. A relaxation stops, often at its first step in the second functional, once it is predicted to gain under 4 meV more in the first or 8 meV in the second, and that gain is counted. One that runs out of steps may have up to 50 meV left. The size correction (after Kumagai and Oba) uses a static permittivity of 15 to 25 by axis.", "The remaining notes are on the crystal's structure and ground state.", "r²SCAN+rVV10 puts Cu's and Ag's filled d levels too high, so such a compound's gap is typically 0.6 to 1.1 eV too narrow, and can close.", "With spin–orbit coupling a gap in r²SCAN+rVV10 is usually too narrow, so it needn't be nearer the real one than the gap without."], "caution": "Some of these results are doubtful; see the notes after them.", "values": {"host_band_gap_eV": 1.01, "stable_charges": [1, 0], "further_charges_may_be_stable": true, "transition_levels": [{"charges": "+1/0", "above_valence_band_eV": 0.78, "below_conduction_band_eV": 0.24}], "formation_energy_with_fermi_level_at_valence_band_top_eV": {"+1": -0.2, "0": 0.57, "-1": 2.05}, "formation_energy_with_fermi_level_in_mid_gap_eV": 0.3, "growth_for_these_energies": {"favours_the_defect": "most", "chemical_potentials_from_elements_at_0_K_eV": {"Zr": -2.86, "Sc": -3.5}, "in_equilibrium_with": ["elemental Cu", "solid BaCuScSe₃ from OQMD", "solid BaCuScTe₃ from OQMD", "solid BaTe from the Materials Project", "solid BaSc₂Se₄ (structure by analogy)", "solid Cu₂ZrTe₃ from the Materials Project"]}, "unpaired_electrons": {"+1": 0, "0": 1}, "capture_of_a_carrier": {"charge_before": 0, "captures": "hole", "zero_phonon_line_eV": 0.78, "relaxation_energy_eV": 0.15, "mean_phonon_energy_meV": null, "huang_rhys_factor": null, "classical_barrier_to_nonradiative_capture_eV": null, "emission_peak_if_radiative_eV": 0.63, "emission_width_at_300_K_eV": 0.21}}, "structure": {"cell": {"a": 4.225, "b": 14.522, "c": 10.556}, "sites": [["Ba", "4c", 0, 0.2656, 0.25], ["Cu", "4c", 0, 0.5277, 0.25], ["Sc", "4a", 0, 0, 0], ["Te", "8f", 0, 0.3652, 0.5535], ["Se", "4c", 0, 0.9393, 0.25]], "relaxed_in": "r²SCAN+rVV10", "starting_structure": "a calculated one from the Open Quantum Materials Database"}, "ground_state": {"method": "r²SCAN+rVV10", "program": "our DFT code", "energy_above_hull_meV_per_atom": 4, "magnetic_order": "none"}, "notes_on_the_results": {"notes": ["Aligned by the mean electrostatic potential, HSE06's valence-band top lies 0.36 eV below r²SCAN+rVV10's, and its conduction-band bottom 0.14 eV above r²SCAN+rVV10's, whose gap is 0.51 eV with the supercell's settings. These values leave out spin–orbit coupling, which narrows the ground state's gap by 0.14 eV. Unless it is said below, a deep level stays put while those edges move, so its depth changes by that edge's shift.", "No negative state was found to be stable in the gap (though the crossing (0/−1) lies only 0.46 eV inside the conduction band).", "At a charge of +1, it has 2 Se at 2.77 Å, 4 Te at 2.92 Å and 2 Cu at 3.36 Å, where Sc had 2 Se at 2.78 Å, 4 Te at 2.93 Å and 2 Cu at 3.40 Å. At a charge of 0, with one unpaired electron and 60% of the atoms' spin on one Zr, it has 2 Se at 2.77 Å, 4 Te at 2.96 Å and 2 Cu at 3.36 Å, where Sc had 2 Se at 2.78 Å, 4 Te at 2.93 Å and 2 Cu at 3.40 Å.", "These energies put the crystal 4 meV per atom above its competing phases of other formulas, which is within the functional's error, so it is taken as level with them, which narrows the chemical potentials' range or fixes them.", "At a charge of 0 the defect can capture a hole from the valence-band top, which frees 0.78 eV. The atoms then move, by 1.5 amu^½ Å in mass-weighted distance, and give 0.15 eV to phonons, so the emission peaks at 0.63 eV. Of that relaxation, 0.09 eV is the correction for the cell's size, mostly for the ions' polarisation beyond it. The motion and its forces are only those within the cell. They relax too little within the cell for the phonons' energy to be told from noise, but by a classical estimate the band is 0.21 eV wide at half its height at 300 K. As it came, that energy is 20 meV, for a Huang–Rhys factor of 7.3, which is only for information. The two states' parabolas cross 0.67 eV up, which is the classical barrier to capture without light. Any error in HSE06's gap passes into these energies. This isn't the light of a transition within Zr's own d or f shells, which wasn't calculated. With so little relaxation the barrier can't be told from noise either. In our tests in GaN, this method's emission peaks were 0.15 to 0.9 eV too low.", "Where Zr has a partly filled d or f shell, its levels are less sure, since r²SCAN misplaces such a shell. At a charge of −1 the extra electrons spread widely from each of the search's usual starting structures that settled in PBEsol, whose conduction band lies too low. So four distorted starting structures were relaxed again at a k-point where that band lies 0.43 eV higher. None gave a settled structure with those electrons localised in the gap. A DX centre isn't ruled out.", "With the Fermi level less than 0.20 eV above the valence-band top its energy is below zero, so it would form until it had pushed the Fermi level back.", "At a charge of −1, where it isn't stable, the last carriers may be the band's own, which only so small a cell holds near the defect. Only the nearest neighbours are listed, so longer bonds may be left out."], "on_the_method": {"known_error": "Twenty donors' levels were 0.15 eV from measured ones on average, but the seven deeper than 0.1 eV were 0.4 off and the worst 1.4; formation energies were 0.5 eV off for Schottky and Frenkel pairs, nearly all in halides, and a like calculation of neutral oxygen vacancies was 0.8 eV off."}}, "run_times": {"this_property": ["Our DFT code, r²SCAN single point, 2 runs (12 atoms): 16 s (48 k-points) and 30 s (144 k-points) on 4 vCPUs (AMD EPYC).", "Our DFT code, r²SCAN single point with band energies (12 atoms, 96 k-points, bands at 99 k-points): 16 s on 16 vCPUs (AMD EPYC).", "Our DFT code, r²SCAN single point with band energies (12 atoms, 96 k-points, bands at 8 k-points): 22 s on 4 vCPUs (AMD EPYC).", "Our DFT code, HSE06 single point with band energies (12 atoms, 81 k-points, bands at 1 k-point): 3.4 min on 16 vCPUs (AMD EPYC).", "Our DFT code, HSE06 single point (12 atoms, 81 k-points): 3.7 min on 16 vCPUs (AMD EPYC).", "Our DFT code, r²SCAN single point with band energies (12 atoms, 81 k-points, bands at 4 k-points): 14 s on 4 vCPUs (Intel Xeon).", "Our DFT code, r²SCAN DFPT Γ-point phonons, permittivity and Born charges with their ground state (12 atoms, 96 k-points, 324-point k-mesh for the density and further k-points of its own for the field's response): 3.1 min on 16 vCPUs (AMD EPYC).", "pydefect, finite-size charge corrections, 13 runs: 2 to 3 s each on 4 vCPUs (AMD EPYC), summing to 28 s.", "Its runs, timed or not, include those on the perfect crystal, and any on an element, but not those behind its hull of competing phases."]}}